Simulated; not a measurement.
{"formula": "La3TiO4Cl5", "space_group": "Pnma", "property": "relaxed structure and formation energy", "method": {"name": "r²SCAN", "program": "dft", "known_error": "On oxides and halides in our tests, it missed measured formation enthalpies by 0.07 eV per atom and volumes by 1% on average. Its competing phases and elements may have used any of our builds. Put on one zero, their energies agreed within 0.13 meV per atom in nine of ten, but about one magnetic run in fifty ended in another state."}, "notes": ["A learned potential took the relaxation's first steps, and DFT finished it. No distortion of lower symmetry was looked for, except any that an order of spins or orbitals brings, so the crystal may be unstable against one.", "The hull is built from a list of measured and predicted phases of these elements, in the same method. Most of those were relaxed by a learned potential and then loosely by DFT, which in a few left the potential's cell as it was.", "In our tests the cohesive energies of 22 transition metals missed by 0.4 eV per atom on average, and a compound carries its elements' errors in proportion.", "A label such as La1 counts that element's sites, in the structure's order.", "Our list of phases has no other structure of this formula, so none was compared.", "The gap in r²SCAN is typically 20 to 30% too narrow, by our tests."], "structure": {"cell": {"a": 16.876, "b": 4.066, "c": 14.737}, "sites": [["La", "4c", 0.1204, 0.25, 0.0796], ["La", "4c", 0.1304, 0.25, 0.7383], ["La", "4c", 0.3794, 0.25, 0.9149], ["Ti", "4c", 0.2915, 0.25, 0.4098], ["O", "4c", 0.1828, 0.25, 0.409], ["O", "4c", 0.2083, 0.25, 0.9075], ["O", "4c", 0.3448, 0.25, 0.3012], ["O", "4c", 0.3477, 0.25, 0.5164], ["Cl", "4c", 0.0167, 0.25, 0.9034], ["Cl", "4c", 0.0206, 0.25, 0.2852], ["Cl", "4c", 0.0552, 0.25, 0.5551], ["Cl", "4c", 0.2975, 0.25, 0.0995], ["Cl", "4c", 0.3202, 0.25, 0.7244]], "relaxed_in": "r²SCAN", "before_relaxation": {"source": "a calculated one from the Materials Project", "space_group": "Pnma", "cell": {"a": 16.954, "b": 4.082, "c": 14.805}, "sites": [["La", "4c", 0.1205, 0.25, 0.0807], ["La", "4c", 0.13, 0.25, 0.7392], ["La", "4c", 0.3792, 0.25, 0.9156], ["Ti", "4c", 0.2916, 0.25, 0.4108], ["O", "4c", 0.1823, 0.25, 0.41], ["O", "4c", 0.2084, 0.25, 0.9086], ["O", "4c", 0.3454, 0.25, 0.3017], ["O", "4c", 0.348, 0.25, 0.5179], ["Cl", "4c", 0.0164, 0.25, 0.9036], ["Cl", "4c", 0.0213, 0.25, 0.2843], ["Cl", "4c", 0.0545, 0.25, 0.5565], ["Cl", "4c", 0.298, 0.25, 0.1008], ["Cl", "4c", 0.3202, 0.25, 0.7249]]}}, "values": {"formation_energy_eV_per_atom": -3.25, "energy_above_hull_meV_per_atom": 0, "cohesive_energy_eV_per_atom": 5.89, "band_gap_eV": 3.95, "gap_is_direct": true, "least_direct_gap_eV": 3.95, "density_g_per_cm3": 4.64, "volume_Å3_per_atom": 19.45, "magnetic_order": "none", "dimensions_of_bonding": 3, "is_polar": false, "nearest_neighbours_Å": {"Ti–O": 1.83, "La–O": 2.27, "La–Cl": 2.98, "O–Cl": 3.09}, "neighbours": {"La1 and La3": "3 O (2 at 2.29 to 2.30 and 1 at 2.89 to 2.94 Å, the nearest two 124 to 125° apart) and 7 Cl at 2.98 to 3.47 Å", "La2": "3 O (2 at 2.27 and 1 at 2.82 Å, the nearest two 127° apart) and 7 Cl at 2.98 to 3.28 Å", "Ti": "5 O (1 at 1.83, 2 at 1.84 and 2 at 2.03 Å) [TiO₅ trigonal bipyramid]", "O1, O3 and O4": "1 Ti at 1.83 to 1.84 Å and 2 La at 2.27 to 2.30 Å", "O2": "2 Ti at 2.03 Å (178° apart) and 3 La (1 at 2.82, 1 at 2.89 and 1 at 2.94 Å)", "Cl1": "1 O at 3.09 Å and 4 La (2 at 3.09, 1 at 3.10 and 1 at 3.13 Å)", "Cl2": "2 O at 3.23 and 3.29 Å and 5 La (2 at 3.26, 2 at 3.28 and 1 at 3.47 Å)", "Cl3": "4 La (1 at 2.98, 1 at 3.00 and 2 at 3.10 Å)", "Cl4": "4 La (1 at 3.00, 1 at 3.05 and 2 at 3.13 Å)", "Cl5": "4 La (1 at 2.98, 2 at 3.11 and 1 at 3.21 Å)"}, "shortest_distances_of_other_pairs_Å": {"La–Ti": 3.5}, "lowest_mixture_of_other_formulas": [{"formula": "La2Ti3O8Cl2", "space_group": "Pbcn", "share_of_atoms": 0.385, "formation_energy_eV_per_atom": -3.403, "structure_is_by_analogy": true}, {"formula": "LaCl3", "space_group": "P6_3/m", "share_of_atoms": 0.308, "formation_energy_eV_per_atom": -2.794, "structure_is_from": "the Materials Project"}, {"formula": "LaOCl", "space_group": "P4/nmm", "share_of_atoms": 0.308, "formation_energy_eV_per_atom": -3.51, "structure_is_from": "the Materials Project"}], "energy_above_that_mixture_meV_per_atom": -1}, "notes_on_the_results": {"notes": ["Through its 3 O and 7 Cl, La1 shares faces with 2 La, and edges with 10 La and 2 Ti. Through their 3 O and 7 Cl, La2 and La3 each share faces with 3 La, edges with 8 La and 2 Ti, and corners with 2 La. Through its 5 O, Ti shares edges with 6 La, and corners with 2 Ti (Ti–O–Ti 178°).", "The formation energy is relative to double hcp La, ω-Ti (lower in r²SCAN than its usual form), O₂ molecules and Cl₂ molecules.", "The relaxed crystal is itself among the listed phases, one from the Materials Project, and the Materials Project or the COD lists a sample in its space group.", "No moments survive from a start with parallel spins.", "The band gap is direct, at Γ."]}, "run_times": {"relaxation_and_ground_state": ["The learned potential PET-MAD, first guess at the structure, which DFT may not use (52 atoms): 19 s on 4 vCPUs (AMD EPYC).", "r²SCAN single point, 2 runs (52 atoms): 19 s (10 k-points, spin-polarised) and 30 s (60 k-points) on 16 vCPUs (AMD EPYC).", "r²SCAN relaxation (52 atoms, 10 k-points, 6 steps): 20 s on 16 vCPUs (AMD EPYC).", "r²SCAN single point with band energies, 2 runs (52 atoms, 10 k-points): 15 s (bands at 4 k-points) and 34 s (bands at 29 k-points) on 16 vCPUs (AMD EPYC).", "Together these used 33 vCPU-minutes."]}}